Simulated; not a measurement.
{"formula": "CmHBr2", "space_group": "P6_3/mmc", "property": "effective masses", "method": {"name": "r²SCAN+rVV10 without spin–orbit coupling or phonons, as the bare bands' conductivity masses, averaged over each edge's carriers at 300 K", "program": "The DFT code and BoltzTraP2 26.3.1", "known_error": "We have no test on magnets or on bands as narrow as its electrons', whose masses depend strongly on the functional, and whose real carriers often hop as small polarons."}, "notes": ["A carrier's mass is the harmonic mean over directions.", "The distance to the next band is the least at one k-point, among the states within 0.1 eV of the edge.", "The masses are averaged over magnetic domains.", "The moments are held in their order, which a real crystal may have lost at 300 K. Another order, even of nearly the same energy, can halve or double a heavy mass.", "Values are capped at 50 mₑ. A heavier mass is only rough, and the interpolation's noise can make it far too light.", "In reality an actinide's 5f bands are much changed by spin–orbit coupling and by correlation, which are left out, so the figures for any edge that is made of them are only a rough guide.", "The remaining notes are on the crystal's structure and ground state.", "Nearly all the compounds of Cm from which the hull is built are copies of like elements' compounds, so a missing competing phase is likelier than usual.", "The gap of a halide in r²SCAN+rVV10 is typically 25 to 35% too narrow, by our tests.", "With spin–orbit coupling a gap in r²SCAN+rVV10 is usually too narrow, so it needn't be nearer the real one than the gap without.", "r²SCAN+rVV10 can choose the wrong magnetic order, or give one to a crystal that really has none."], "caution": "Some of these results are doubtful; see the notes after them.", "values": {"electron_mass_mₑ": 21, "electron_masses_by_direction_mₑ": {"in the ab plane": 14, "along c": "over 50"}, "electron_density_of_states_mass_mₑ": 13, "effective_density_of_conduction_states_at_300_K_per_cm3": 1.1e+21, "distance_to_the_next_conduction_band_of_its_spin_eV": 0.0, "hole_mass_mₑ": 1.4, "hole_masses_by_direction_mₑ": {"in the ab plane": 1.5, "along c": 1.2}, "hole_density_of_states_mass_mₑ": 1.5, "effective_density_of_valence_states_at_300_K_per_cm3": 4.5e+19, "distance_to_the_next_valence_band_of_its_spin_eV": 0.18}, "structure": {"cell": {"a": 3.907, "c": 14.011}, "sites": [["Cm", "2b", 0, 0, 0.25], ["H", "2c", "1/3", "2/3", 0.25], ["Br", "4f", "1/3", "2/3", 0.6116]], "relaxed_in": "r²SCAN+rVV10", "starting_structure": "a calculated one, made by putting other elements into a structure from the Materials Project or the Crystallography Open Database, with its cell estimated from like compounds, by learned potentials and a fit to DFT's volumes"}, "ground_state": {"method": "r²SCAN+rVV10", "program": "dft", "energy_above_hull_meV_per_atom": 0, "magnetic_order": "antiferromagnetic"}, "notes_on_the_results": {"notes": ["Electrons: 14.2 mₑ in the ab plane and 230 along c, with a harmonic mean of 20.7. Their density-of-states mass, with all bands and valleys, is 12.8 mₑ. At the edge's own wavevector, the next band of its spin lies 0.02 eV higher. Among the states within 0.1 eV of the edge, that vertical distance falls to zero.", "HSE06 puts a band edge in another valley, so the masses may differ from these.", "The magnetic cell is twice as large as the crystal's primitive cell. That folds the bands, so the next band can be the same one, brought from another wavevector."]}, "run_times": {"this_property": ["r²SCAN+rVV10 single point with band energies, 6 runs (16 atoms, 150 k-points, spin-polarised): from 25 s (bands at 101 k-points) to 2.9 min (bands at 320 k-points) on 16 vCPUs, summing to 8.6 min.", "BoltzTraP2, band interpolation and Boltzmann transport (16 atoms, 32 bands, 337 irreducible k-points): 43 s on 4 vCPUs (AMD EPYC).", "Together these used 2.3 vCPU-hours."]}}